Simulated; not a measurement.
{"formula": "RbPtPb", "space_group": "C2/m", "property": "Bader charges", "method": {"name": "r²SCAN, with Bader's analysis of the density", "program": "our DFT code", "known_error": "In our tests on over 100 crystals, our DFT code's and VASP's mean charges of an element differed by 0.01 e in the median, and by about 0.3 e at most, in perchlorates, where our DFT code's match a calculation with all the electrons."}, "notes": ["A Bader charge is not an oxidation state: in a salt it's usually smaller, and in an alloy it also counts how the atoms share the space.", "Our own script averages the atoms' charges, and gives any maximum of the density on a bond between two like atoms of a non-metal or metalloid to those atoms.", "Electrons between the atoms, as in an electride, count as an atom's unless the density has a maximum there.", "The values leave out spin–orbit coupling."], "structure": {"cell": {"a": 12.888, "b": 4.575, "c": 6.637, "beta": 98.51}, "sites": [["Rb", "4i", 0.129, 0, 0.3598], ["Pt", "4i", 0.2065, 0, 0.9102], ["Pb", "4i", 0.4069, 0, 0.1497]], "relaxed_in": "r²SCAN", "starting_structure": "a calculated one from the Alexandria database"}, "values": {"mean_charges_e": {"Rb": 0.74, "Pt": -0.79, "Pb": 0.05}, "mean_basin_volumes_Å3": {"Rb": 29.6, "Pt": 29.8, "Pb": 37.4}}, "ground_state": {"method": "r²SCAN", "program": "our DFT code", "energy_above_hull_meV_per_atom": 26, "magnetic_order": "none"}, "notes_on_the_results": {"notes": ["The remaining notes are on the crystal's structure and ground state.", "The crystal lies 26 meV per atom above another structure of this formula, one built by analogy with a form of RbInPb, in space group P2_1/m."]}, "run_times": {"this_property": ["Our DFT code, r²SCAN single point with Bader charges (6 atoms, 512 k-points): 47 s on 4 vCPUs (Intel Xeon)."]}}